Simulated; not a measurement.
{"formula": "YCuOSe", "space_group": "P4/nmm", "property": "point defect", "of": {"defect": "Se vacancy"}, "method": {"name": "DD-RSH-CAM supercell at one k-point, with the atoms held where r²SCAN left them after a search in PBEsol, and corrected for its size", "program": "VASP 6.6.1, with our DFT code for the band gap and the permittivities, and pydefect 0.10.1 for the correction", "known_error": "Seven anion vacancies' levels were 0.2 eV from measured ones on average."}, "notes": ["Charges from +2 to −2 were calculated, in a supercell of 64 atoms whose images lie 11.0 Å apart. There, at one mean-value k-point, away from Γ, VASP relaxed twelve defect structures with PBEsol, and then, with r²SCAN, the best at each charge that the defect held. A relaxation stops, often at its first step in the second functional, once it is predicted to gain under 4 meV more in the first or 8 meV in the second, and that gain is counted. One that runs out of steps may have up to 50 meV left. The size correction (after Kumagai and Oba) uses a static permittivity of 14 to 21 by axis.", "Only the nearest neighbours are listed, so longer bonds may be left out.", "The remaining notes are on the crystal's structure and ground state.", "r²SCAN puts Cu's and Ag's filled d levels too high, so such a compound's gap is typically 0.6 to 1.1 eV too narrow, and can close."], "caution": "Some of these results are doubtful; see the notes after them.", "values": {"host_band_gap_eV": 3.01, "stable_charges": [2, 1, 0, -1, -2], "transition_levels": [{"charges": "+2/+1", "above_valence_band_eV": 0.89, "below_conduction_band_eV": 2.12}, {"charges": "+1/0", "above_valence_band_eV": 0.92, "below_conduction_band_eV": 2.09}, {"charges": "0/-1", "above_valence_band_eV": 2.57, "below_conduction_band_eV": 0.44}, {"charges": "-1/-2", "above_valence_band_eV": 2.71, "below_conduction_band_eV": 0.3}]}, "structure": {"origin_choice": 2, "cell": {"a": 3.872, "c": 8.737}, "sites": [["Y", "2c", 0.25, 0.25, 0.3723], ["Cu", "2a", 0.75, 0.25, 0], ["O", "2b", 0.75, 0.25, 0.5], ["Se", "2c", 0.25, 0.25, 0.8185]], "relaxed_in": "r²SCAN", "starting_structure": "a calculated one from the Materials Cloud three-dimensional crystals database, as copied in the data set Massive Atomic Diversity"}, "ground_state": {"method": "r²SCAN", "program": "our DFT code", "energy_above_hull_meV_per_atom": 13, "magnetic_order": "none"}, "notes_on_the_results": {"notes": ["VASP then ran DD-RSH-CAM on five of the defect's structures and on the perfect cell, with the atoms held. Those are the states that were stable in r²SCAN or might become so, and the hybrid hasn't tested any other charge. The valence-band top is the perfect cell's highest level, moved by r²SCAN's step from its k-point to the true top, and the gap of 3.0 eV is DD-RSH-CAM's by our DFT code. DD-RSH-CAM's share of exact exchange falls from 100% at short range to 14% at long range, which is the inverse of the crystal's electronic permittivity, and is half way between at 0.4 Å. In our tests DD-RSH-CAM gives Cu₂O its measured gap, but makes those of CuCl, CuBr and CuI 0.5 to 0.8 eV too wide.", "As the Fermi level rises through the gap, the defect's charge goes from +2 to +1, then 0, then −1, then −2. (+2/+1) lies 0.89 eV above the valence-band top and 2.12 eV below the conduction-band bottom. (+1/0) lies 0.92 eV above the valence-band top and 2.09 eV below the conduction-band bottom. (0/−1) lies 2.57 eV above the valence-band top and 0.44 eV below the conduction-band bottom. (−1/−2) lies 2.71 eV above the valence-band top and 0.30 eV below the conduction-band bottom.", "Counting from the valence-band top, the study from r²SCAN's energies, in HSE06's gap of 2.4 eV, has (+2/0) at 0.46 eV; (0/−1) at 2.00 eV; (−1/−2) at 2.11 eV. That puts (+2/0) 1.97 eV, (0/−1) 0.43 eV and (−1/−2) 0.32 eV below HSE06's conduction-band bottom.", "At a charge of +2, its 4 nearest Cu (at first 2.50 Å away) move about 0.55 Å outwards. At a charge of +1, with one unpaired electron, its 4 nearest Cu (at first 2.50 Å away) move about 0.2 Å inwards. At a charge of 0, its 4 nearest Cu (at first 2.50 Å away) move by up to 0.8 Å inwards. At a charge of −1, with one unpaired electron, one Cu atom nearby moves 1.2 Å towards the site, and then has 3 Cu at 2.42 Å, 1 Se at 2.54 Å and 2 Y at 3.13 Å, while one other Cu atom moves 1.2 Å towards the site. At a charge of −2, one Cu atom nearby moves 1.3 Å towards the site, and then has 3 Cu at 2.34 to 2.39 Å, 1 Se at 2.54 Å and 2 Y at 3.03 Å, while one other Cu atom moves 1.3 Å towards the site.", "That near the conduction-band bottom, and at so high a charge, (−1/−2) may not lie in the gap at all, given the error of the correction for the cell's size.", "The charges +1 and −1 are stable by 0.07 eV at most, which is within this method's error, so they may not all be stable."]}, "run_times": {"this_property": ["Our DFT code, r²SCAN DFPT permittivity and Born charges with their ground state (8 atoms, 100 k-points, further k-points of its own for the field's response): 45 s on 4 vCPUs (AMD EPYC).", "Our DFT code, RPA@r²SCAN dielectric matrix at one q-point with its ground state (8 atoms, 4 k-points, 1,175 empty bands, 150 eV screening cutoff): 13 s on 16 vCPUs (AMD EPYC).", "Our DFT code, DD-RSH-CAM single point (8 atoms, 72 k-points): 24 s on 16 vCPUs (AMD EPYC).", "Our DFT code, DD-RSH-CAM's screened stand-in single point with band energies (8 atoms, 72 k-points, bands at 1 k-point): 32 s on 16 vCPUs (AMD EPYC).", "Our DFT code, r²SCAN single point (8 atoms, 72 k-points): 7 s on 4 vCPUs (AMD EPYC).", "Our DFT code, HSE06 single point with band energies (8 atoms, 72 k-points, bands at 1 k-point): 24 s on 16 vCPUs (AMD EPYC).", "Our DFT code, r²SCAN single point with band energies (8 atoms, 128 k-points, bands at 4 k-points): 8 s on 4 vCPUs (AMD EPYC).", "Our DFT code, r²SCAN DFPT Γ-point phonons, permittivity and Born charges with their ground state (8 atoms, 100 k-points, further k-points of its own for the field's response): 24 s on 16 vCPUs (AMD EPYC).", "pydefect, finite-size charge corrections, 17 runs: 2 s each on 4 vCPUs (AMD EPYC), summing to 34 s.", "Its runs, timed or not, include those on the perfect crystal, and the semilocal search for the defect's structures."]}}